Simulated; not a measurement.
{"formula": "Sm3Ru2Ge2", "space_group": "Pbcm", "property": "Mössbauer parameters", "of": {"nucleus": "99Ru"}, "method": {"name": "r²SCAN", "program": "our DFT code", "known_error": "In our tests its isomer shifts missed 11 measured ones by 0.06 mm/s on average, of a range of 1.9."}, "notes": ["The parameters are for atoms at rest. Velocities are for the γ ray of 89.4 keV. The coupling is eQVzz, for the excited level's tabulated quadrupole moment Q of +231 mb (Stone, IAEA, INDC(NDS)-0833, 2021).", "The isomer shift is against Ru metal, from the density at the nucleus by a straight line that is fitted to the measured shifts of 11 sites. Four of those are complex ions, which we calculated in salts of our own choice. We haven't compared this nucleus's calculated couplings with measured ones. Any hyperfine field from the 4f moments of Sm is left out.", "The remaining notes are on the crystal's structure and ground state.", "Sm is calculated as trivalent, with its 4f electrons held in the core, so their moment and levels are left out. Its PAW file is pslibrary's, regenerated with an added f projector that was set by agreement with VASP."], "structure": {"cell": {"a": 5.63, "b": 7.841, "c": 13.621}, "sites": [["Sm", "4d", 0.1278, 0.2342, 0.25], ["Sm", "8e", 0.3488, 0.5964, 0.0988], ["Ru", "8e", 0.1473, 0.5307, 0.5902], ["Ge", "4c", 0.1178, 0.25, 0], ["Ge", "4d", 0.366, 0.8864, 0.25]], "relaxed_in": "r²SCAN", "starting_structure": "a measured one from the Crystallography Open Database"}, "values": {"sites": {"Ru": {"isomer_shift_mm_per_s": -0.19, "quadrupole_coupling_mm_per_s": 1.23, "Vzz_1e21_V_per_m2": 15.8, "asymmetry": 0.47, "Vzz_axis": "at 89° to its shortest bond (to Ge)"}}}, "ground_state": {"method": "r²SCAN", "program": "our DFT code", "energy_above_hull_meV_per_atom": 7, "magnetic_order_without_4f_moments": "none"}, "notes_on_the_results": {"notes": ["By Löwdin's projections, Ru's d orbitals hold 7.56 electrons, and dxy + dx²−y² − (dxz + dyz)/2 − dz² is −0.20, with z along the axis of Vzz. These counts move charge from anions to cations, so they compare only between sites with like neighbours, and to about 0.03 electron. A positive imbalance makes Vzz more positive, but uneven p orbitals, which aren't counted, often outweigh it."]}, "run_times": {"this_property": ["Our DFT code, r²SCAN single point with electric field gradients, 2 runs (28 atoms): 28 s (108 k-points) and 42 s (168 k-points) on 16 vCPUs (AMD EPYC).", "Our DFT code, r²SCAN single point (28 atoms, 150 k-points): 49 s on 16 vCPUs (AMD EPYC).", "Together these used 32 vCPU-minutes."]}}